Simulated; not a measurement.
{"formula": "PaOBrCl", "space_group": "R3m", "property": "plasma frequency and Fermi velocity", "method": {"name": "r²SCAN+rVV10", "program": "The DFT code and BoltzTraP2 26.3.1", "known_error": "In our tests on 28 metals, its plasma frequencies missed the measured ones by 13% in the median and were mostly too high, most of all in the magnets Fe and FeSn, at 1.7 and 2.6 times the measured."}, "notes": ["BoltzTraP2 interpolated the bands from 14668 irreducible k-points. The sums over the Fermi surface are at 300 K, without spin–orbit coupling. The plasma frequency is Drude's, unscreened. All electrons are taken to have one mean free path λ, which isn't calculated. Correlations that make electrons heavier are left out.", "In reality an actinide's 5f bands are much changed by spin–orbit coupling and by correlation, which are left out, so these figures are only a rough guide wherever those bands reach the Fermi level.", "These are the figures of the magnetic order that is given, and can change much with that order.", "The remaining notes are on the crystal's structure and ground state.", "Few compounds of Pa have been made, so a missing competing phase is likelier than usual.", "A partly filled 5f shell has several states in r²SCAN, and a calculation can end in one that is up to 0.1 eV per atom above the lowest, with another gap and another ranking of the magnetic orders.", "r²SCAN+rVV10 can give a metal moments that are too large, or that the real one lacks, and can choose the wrong order."], "caution": "Some of these results are doubtful; see the notes after them.", "values": {"plasma_frequency_eV": 0.29, "rms_fermi_velocity_1e5_m_per_s": 1.46, "resistivity_times_mean_free_path_1e-16_ohm_m2": 990, "lowest_plasma_frequency_eV": 0.02, "highest_plasma_frequency_eV": 0.35, "resistivity_times_mean_free_path_along_best_axis_1e-16_ohm_m2": 661, "resistivity_times_mean_free_path_along_worst_axis_1e-16_ohm_m2": null, "spin_polarisation_of_current_percent": 100}, "structure": {"cell": {"a": 3.822, "c": 21.414}, "sites": [["Pa", "3a", 0, 0, 0], ["O", "3a", 0, 0, 0.3335], ["Br", "3a", 0, 0, 0.5664], ["Cl", "3a", 0, 0, 0.7586]], "relaxed_in": "r²SCAN+rVV10", "starting_structure": "a calculated one from the Alexandria database"}, "ground_state": {"method": "r²SCAN+rVV10", "program": "dft", "energy_above_hull_meV_per_atom": 14, "magnetic_order": "ferromagnetic", "kind_of_order_is_decided_in_this_method": false}, "notes_on_the_results": {"notes": ["The plasma frequency is 0.35 eV in the ab plane and 0.02 along c, with a root mean square of 0.29.", "The resistivity times λ is 661 × 10⁻¹⁶ Ω m² in the ab plane and over 100000 along c, with a harmonic mean of 990. A product of over 999 isn't given as a value, since it is only rough, and the k-mesh's noise can make it far too low.", "The mean plasma frequency is 0.29 eV for the majority spin and 0.00 eV for the minority spin, which add in squares. In these sums the two spins have 0.03 and 0.00 states per eV and atom. With one relaxation time, the current's spin polarisation is 100%, in favour of the majority spin.", "A plasma frequency under 0.2 eV may be mostly the k-mesh's noise.", "In this method it has few carriers, whose number rests on a slight overlap of the bands, so these figures are only rough.", "The remaining notes are on the crystal's structure and ground state.", "The ground state's moments on protactinium are the spins alone, without the orbital moments that spin–orbit coupling brings. The real moments on protactinium, and their order, may be quite different, or they may vanish.", "The magnetic order is undecided, since the lowest states are too close to rank with confidence.", "r²SCAN puts the filled 5f levels of protactinium too high and the empty ones too low, which can close a gap, and then makes its magnetic order unreliable. Such salts are usually insulators, so the real crystal may well have a gap.", "Spin–orbit coupling takes the ground state's density of states at the Fermi level from 0.07 to 0.15 per eV per atom."]}, "run_times": {"this_property": ["r²SCAN+rVV10 single point with band energies (4 atoms, 400 k-points, bands at 98 k-points, spin-polarised): 15 s on 4 vCPUs (Intel Xeon).", "r²SCAN+rVV10 single point with band energies, 19 runs (4 atoms, 400 k-points, spin-polarised): from 12 s (bands at 320 k-points) to 65 s (bands at 1,833 k-points) on 16 vCPUs (Intel Xeon), summing to 9.0 min.", "BoltzTraP2, band interpolation and Boltzmann transport, 4 runs (4 atoms, 3 bands): from 3 s (98 irreducible k-points) to 15 s (1,794 irreducible k-points) on 4 vCPUs (AMD EPYC), summing to 25 s.", "BoltzTraP2, band interpolation and Boltzmann transport, 2 runs (4 atoms, 3 bands): 1.9 min (5,538 irreducible k-points) and 15 min (14,668 irreducible k-points) on 32 vCPUs.", "Together these used 12 vCPU-hours."]}}